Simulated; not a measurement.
{"formula": "Pt2Te3", "space_group": "R-3m", "property": "Seebeck coefficient against doping and temperature", "of": {"carriers": "holes"}, "method": {"name": "Boltzmann equation at a constant relaxation time, on r²SCAN's bands with spin–orbit coupling and without rVV10", "program": "The DFT code and BoltzTraP2 26.3.1", "known_error": "In our tests on six undoped semimetals at 300 K, it had the wrong sign in four, and missed the measured coefficients by 9 to 177 μV/K. In later tests with the DFT code on ScAs and WSi₂, whose bands overlap by over 1 eV, it had the right signs, and missed their small coefficients by up to 7 μV/K. Our only test on a doped crystal whose bands overlap by over 0.1 eV in r²SCAN was Cu₃SbSe₄, which is really a semiconductor, and there it missed measured coefficients by up to 340 μV/K."}, "notes": ["Each mass is that of one parabolic band with as many holes and the same conductivity or Seebeck coefficient. Those are of the holes alone, and count the undoped crystal's own among them.", "The values without an axis are for grains of all orientations side by side.", "While one sign of carrier conducts, the coefficient depends on how the relaxation time changes with energy, and not on its length. The second set of values has scattering in proportion to the density of states, which in doped crystals missed measurements by more, nearly always falling short, and sometimes had the wrong sign. Among undoped semimetals it had the measured sign in CoSi, NbP, NbAs, TaAs and ScAs, but on r²SCAN's bands not in Fe₂VAl.", "Doping only moves the Fermi level in the static crystal's bands, which is crude at 10²¹ per cm³. Phonon drag and polarons are left out, and whether the crystal can be so doped or so heated isn't calculated."], "caution": "Some of these results are doubtful; see the notes after them.", "values": {"seebeck_coefficient_microvolt_per_K": null}, "structure": {"cell": {"a": 4.012, "c": 51.682}, "sites": [["Pt", "6c", 0, 0, 0.0514], ["Pt", "6c", 0, 0, 0.1526], ["Te", "6c", 0, 0, 0.255], ["Te", "6c", 0, 0, 0.3585], ["Te", "6c", 0, 0, 0.4626]], "relaxed_in": "r²SCAN+rVV10", "starting_structure": "a calculated one from the Materials Project"}, "ground_state": {"method": "r²SCAN+rVV10", "program": "dft", "energy_above_hull_meV_per_atom": 0, "magnetic_order": "none"}, "notes_on_the_results": {"notes": ["The interpolation misses further points by about 29 meV, which is more than our check allows. So the figures are only a guide, and aren't counted as this crystal's values.", "The undoped crystal's own electrons and holes change the coefficient by 10 μV/K or more up to 10²⁰ per cm³ at 300 K, up to 10²¹ at 600 K and up to 10²¹ at 900 K, and the second set's often at heavier doping and lower temperature too. Those values hang on the overlap, and on giving electrons and holes the same relaxation time. r²SCAN can close a real gap.", "The bands have an overlap of 2.39 eV, against an overlap of 2.26 eV without spin–orbit coupling. A narrow gap or an overlap can change much with the method, and these results with it.", "Within 0.3 eV of their top, the valence bands have maxima at a point near k = (0, 0.02, 0.04) (one valley) and at the zone-boundary point k = (0, 0, 1.5) (one valley, 0.21 eV lower). Here k is in the reciprocal axes of the conventional cell. Valleys with a barrier of under 15 meV between them count as one.", "BoltzTraP2 interpolated the bands from 676 k-points that symmetry leaves distinct, and misses further points in and around the overlap by about 29 meV.", "If the real crystal has a gap, even HSE06 may leave it too narrow or closed, since the structure was relaxed without one, which can move the bonds that set it.", "The undoped values hang on the overlap, and the coefficient above all on the assumption that electrons and holes have the same relaxation time.", "The highest power factor is sought among the dopings of 10¹⁷ to 10²¹ per cm³ that give the coefficient the carriers' own sign, and leave the Fermi level within 0.5 eV of the overlap. At 300, 600 and 900 K it is still rising at one of those limits. At 300, 600 and 900 K its coefficient is under 100 μV/K in size, so the carriers' own conduction of heat would leave a poor thermoelectric.", "The remaining notes are on the crystal's structure and ground state.", "The crystal's relaxation began in space group C2/m with 10 atoms in the primitive cell, and ended within 0.03 Å of the higher symmetry of space group R-3m."]}, "run_times": {"this_property": ["r²SCAN single point (10 atoms, 48 k-points): 12 s on 4 vCPUs (AMD EPYC).", "r²SCAN single point (10 atoms, 384 k-points): 12 s on 16 vCPUs (AMD EPYC).", "r²SCAN single point with band energies (10 atoms, 200 k-points, bands at 282 k-points): 36 s on 16 vCPUs (AMD EPYC).", "r²SCAN+SOC single point with band energies, 6 runs (10 atoms, 200 k-points): from 35 s (bands at 50 k-points) to 1.8 min (bands at 140 k-points) on 16 vCPUs (AMD EPYC), summing to 6.6 min.", "BoltzTraP2, band interpolation and Boltzmann transport (10 atoms, 18 bands, 676 irreducible k-points): 40 s on 4 vCPUs (AMD EPYC).", "BoltzTraP2, band interpolation and search for valleys (10 atoms, 18 bands, 676 irreducible k-points): 23 s on 4 vCPUs (AMD EPYC).", "Together these used 2.1 vCPU-hours."]}}